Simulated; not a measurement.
{"material": "amorphous SiO₂/largely crystalline HfO₂ with an oxide layer of 75% Lu and 25% Ho", "family": "dipole layers between amorphous silica and largely crystalline hafnia", "design": {"dopant": "Ho", "codopant": "Lu", "share": 75}, "added_cations_1e14_per_cm2": {"Ho": 1.81, "Lu": 5.44}, "method": "Learned potentials made this structure. NEP89 quenched the two films, and PET-MAD relaxed them, and then, with every mass set to 25 u, melted the middle of the stack at 5000 K, held it at 3200 K for 4.5 ps, cooled it to 1400 K in 9 ps and then to 100 K, and relaxed it. r²SCAN in our DFT code at 500 eV (PAW, Γ point, dipole correction) then relaxed it for up to 12 steps, towards 0.12 eV/Å. Atoms tagged 0 stayed where the potentials put them, and those tagged 2 moved as one body. The undoped stacks' and crystalline oxides' values were calculated beforehand in our DFT code, with the same PAW files. A threshold shift is the vacuum step of a blank, which is the same stack with a layer of HfO₂, less this stack's. The learned potential is poor for open 4f shells, so it melted Y in place of Ho, and only the DFT relaxation tells the two apart. There Ho is trivalent, with its 4f electrons held in the core, so their levels are left out of the gap.", "check_against_measurements": "This method missed its check: for six elements, differences between mean shifts were 0.32 V off, where 0.25 was allowed and predicting no change gives 0.44. That supports a large change's direction, and not its size. The other quantities are unchecked. No measured shift was compared for Ho. No measured shift was compared for Lu.", "limits": "There is no silicon channel, gate metal or fixed charge, and the layer was put at the interface by hand. The potentials have no explicit long-range electrostatics. PET-MAD's energies favour large dipoles more than r²SCAN's do, so it probably exaggerates differences between layers. The slab's free faces can set its gap. The melt's height is fixed by an assumed volume for each oxide, which the added thickness mostly repeats.", "note": "This is one small glass. Its step scatters from glass to glass by 0.6 to 1.2 V, depending on the layer, so only the mean of many is a prediction. A state's shares are as our DFT code divides it among the atoms, and another division would give other shares.", "caution": "Some of these results are doubtful; see the notes after them.", "zero_of_the_shifts": "The blank only adds HfO₂ to HfO₂, which should shift nothing, yet its vacuum step lies 0.26 ± 0.05 V from that of the stack with no layer, for an unknown cause. So the zero of these shifts is unsure by about that much, and those from the blank were mostly more negative than the measured ones. This layer's mean shift is negative from the blank and positive from the stack with no layer, so the calculation doesn't show which way it moves a threshold.", "threshold_shift_of_all_cells_V": {"mean": -0.136, "standard_error": 0.077, "cells": 128, "mean_from_the_stack_with_no_layer": 0.129}, "r2SCAN": {"vacuum_step_hafnia_less_silica_eV": -1.257, "slab_gap_eV": 4.056, "highest_filled_state_shares": {"Si": 0.0, "O": 0.94, "Hf": 0.05, "Lu": 0.01, "Ho": 0.0}, "lowest_empty_state_shares": {"Si": 0.02, "O": 0.46, "Hf": 0.42, "Lu": 0.09, "Ho": 0.0}, "threshold_shift_V": -0.835, "largest_force_left_eV_per_angstrom": 0.109, "dopants": {"Ho": {"effective_coordination_number": 6.17, "oxygen_bond_angstrom": 2.277, "share_of_its_oxygens_on_Si": 0.18, "share_of_its_oxygens_on_Hf": 0.91}, "Lu": {"effective_coordination_number": 4.83, "oxygen_bond_angstrom": 2.173, "share_of_its_oxygens_on_Si": 0.57, "share_of_its_oxygens_on_Hf": 0.48}}, "Si_O_Si_bridges": 39, "oxygens_on_one_Si": 18, "O_O_bonds": 0}, "structure_from_the_learned_potentials": {"cell_angstrom": [10.5, 10.5, 29.0], "elements": "Si O Si Si Si O O O O Si O O Si O O O O O Si O O Si O O Si Si O Si O Si O O O O Si O O Si O Si O O O Si Si O Si Si Si O Si O O O Si O O O O O O O O Si O O O O O Si O O O Hf Hf Hf Hf Hf Hf O Hf O Hf O O O O O Hf Hf O O O O Hf O O O Hf O O O O O Hf O O O O Hf Hf Hf Hf O O O O O O O O Hf O Hf O O O Hf O O O O Hf O O O O Hf O Hf O O Hf O O Lu O O O O Lu O Lu O Ho O Lu Ho O O Lu O O Lu", "tags": "11110110001110111110001100100110001001000111100100111100011001000011011112122121111121212221122221111212121121221211221111211221112211222222122211111111111111111111", "positions_angstrom": [[10.072, 7.343, 16.302], [2.693, 1.851, 15.387], [8.785, 8.878, 11.807], [2.33, 7.344, 9.461], [8.864, 7.868, 6.381], [0.042, 2.278, 12.426], [1.694, 6.124, 10.286], [5.533, 2.681, 6.719], [7.373, 4.471, 6.079], [2.384, 2.802, 8.934], [2.929, 5.166, 12.659], [9.29, 3.6, 10.291], [5.652, 6.635, 11.056], [10.433, 10.126, 8.609], [4.571, 10.089, 10.564], [8.728, 1.14, 9.845], [7.587, 9.935, 11.438], [3.486, 1.845, 9.728], [8.02, 7.382, 9.443], [9.747, 3.645, 5.43], [7.304, 3.575, 8.523], [9.928, 2.061, 5.81], [6.516, 7.588, 10.054], [9.337, 8.767, 16.679], [4.35, 5.27, 8.839], [6.373, 3.944, 7.229], [2.433, 8.631, 10.41], [0.784, 9.171, 7.597], [3.167, 4.187, 8.719], [1.651, 5.782, 11.847], [0.467, 4.7, 11.966], [6.188, 0.344, 5.7], [8.029, 0.079, 7.545], [1.421, 7.861, 8.283], [0.116, 3.284, 11.192], [2.064, 2.247, 7.471], [4.922, 0.519, 8.052], [6.585, 1.606, 13.625], [10.311, 8.581, 6.46], [8.949, 4.845, 6.211], [3.718, 6.763, 8.918], [1.294, 7.048, 12.807], [10.057, 9.583, 12.488], [8.6, 4.4, 9.098], [4.776, 0.873, 9.616], [1.906, 10.106, 6.914], [2.13, 1.106, 6.338], [7.531, 0.962, 10.938], [5.07, 1.144, 6.552], [5.334, 5.141, 7.57], [3.673, 9.026, 11.349], [8.265, 7.753, 12.825], [6.164, 1.457, 10.203], [8.186, 5.808, 9.727], [7.746, 10.481, 5.94], [3.649, 1.097, 5.754], [9.071, 6.394, 5.706], [5.123, 5.275, 10.268], [6.266, 5.916, 12.359], [9.815, 1.931, 7.439], [0.899, 1.515, 5.339], [5.786, 0.207, 13.764], [9.45, 4.824, 7.768], [9.256, 0.728, 8.378], [8.181, 7.773, 7.866], [7.981, 8.925, 5.5], [7.435, 1.779, 15.025], [7.574, 1.81, 12.345], [8.751, 1.072, 5.222], [2.186, 0.426, 16.007], [9.097, 8.191, 10.335], [1.19, 2.938, 9.992], [5.498, 3.821, 20.057], [7.046, 9.203, 23.348], [7.815, 6.138, 13.882], [8.796, 6.619, 22.25], [5.293, 1.367, 22.247], [4.589, 9.327, 16.979], [5.294, 6.616, 22.251], [0.697, 3.891, 18.344], [7.26, 4.587, 19.716], [5.286, 2.651, 13.549], [6.415, 2.158, 16.848], [3.254, 2.754, 18.814], [1.792, 10.498, 23.718], [8.985, 1.33, 20.136], [0.049, 5.21, 21.77], [10.344, 0.586, 18.065], [0.045, 9.205, 23.349], [1.794, 6.617, 22.254], [0.041, 10.459, 21.765], [1.672, 0.93, 20.146], [0.69, 0.094, 15.367], [3.542, 10.454, 21.763], [0.045, 3.953, 23.351], [7.046, 2.48, 21.959], [1.792, 2.804, 23.775], [7.478, 2.702, 18.5], [3.517, 0.803, 19.28], [5.17, 3.599, 16.713], [1.869, 6.09, 20.122], [8.796, 8.054, 23.776], [6.993, 5.667, 18.127], [5.294, 10.495, 23.72], [7.307, 0.46, 19.556], [0.046, 7.736, 21.959], [7.628, 0.32, 17.532], [2.973, 9.755, 12.628], [8.792, 10.496, 23.724], [3.161, 7.48, 19.079], [8.796, 1.368, 22.249], [3.545, 9.203, 23.348], [0.023, 5.49, 19.483], [1.794, 8.057, 23.778], [8.596, 9.321, 19.588], [8.955, 6.524, 15.511], [7.046, 10.453, 21.764], [3.544, 7.729, 21.962], [4.75, 6.518, 19.991], [8.734, 6.423, 20.092], [1.443, 8.597, 19.437], [9.31, 0.285, 16.422], [0.044, 2.487, 21.956], [0.162, 9.985, 19.764], [4.204, 9.297, 18.976], [7.045, 7.73, 21.96], [8.791, 5.245, 23.721], [3.732, 4.481, 19.827], [5.044, 0.823, 17.336], [9.188, 3.966, 19.833], [5.294, 2.803, 23.773], [3.541, 5.202, 21.768], [9.705, 2.566, 18.466], [5.417, 1.053, 20.103], [7.042, 5.204, 21.765], [3.544, 2.48, 21.96], [5.292, 5.245, 23.723], [3.543, 3.952, 23.351], [8.796, 2.804, 23.777], [1.792, 1.369, 22.245], [9.461, 2.335, 16.455], [5.295, 8.055, 23.774], [7.045, 3.951, 23.349], [1.794, 5.246, 23.73], [3.269, 9.891, 15.282], [1.122, 9.01, 13.621], [4.487, 7.65, 11.648], [8.557, 4.398, 13.66], [6.155, 5.825, 14.907], [6.167, 8.178, 17.052], [9.937, 3.11, 14.33], [3.495, 7.652, 17.107], [2.741, 3.634, 16.793], [2.457, 0.235, 17.562], [7.976, 7.645, 18.274], [10.186, 6.652, 17.798], [4.844, 4.749, 13.6], [5.186, 5.952, 16.825], [3.338, 5.362, 18.096], [3.607, 5.147, 15.343], [3.86, 0.877, 13.737], [0.905, 7.611, 15.441], [0.969, 4.166, 15.327], [1.836, 5.839, 14.615]]}, "structure_after_r2SCAN": {"cell_angstrom": [10.5, 10.5, 29.0], "elements": "Si O Si Si Si O O O O Si O O Si O O O O O Si O O Si O O Si Si O Si O Si O O O O Si O O Si O Si O O O Si Si O Si Si Si O Si O O O Si O O O O O O O O Si O O O O O Si O O O Hf Hf Hf Hf Hf Hf O Hf O Hf O O O O O Hf Hf O O O O Hf O O O Hf O O O O O Hf O O O O Hf Hf Hf Hf O O O O O O O O Hf O Hf O O O Hf O O O O Hf O O O O Hf O Hf O O Hf O O Lu O O O O Lu O Lu O Ho O Lu Ho O O Lu O O Lu", "tags": "11110110001110111110001100100110001001000111100100111100011001000011011112122121111121212221122221111212121121221211221111211221112211222222122211111111111111111111", "positions_angstrom": [[10.079, 7.424, 16.253], [2.682, 1.882, 15.321], [8.761, 8.931, 11.78], [2.324, 7.334, 9.451], [8.864, 7.868, 6.381], [0.039, 2.262, 12.399], [1.654, 6.119, 10.253], [5.533, 2.681, 6.719], [7.373, 4.471, 6.079], [2.384, 2.802, 8.934], [2.942, 5.26, 12.611], [9.293, 3.614, 10.286], [5.655, 6.653, 11.032], [10.433, 10.126, 8.609], [4.569, 10.103, 10.556], [8.725, 1.164, 9.833], [7.544, 9.961, 11.397], [3.484, 1.852, 9.731], [8.014, 7.388, 9.437], [9.747, 3.645, 5.43], [7.304, 3.575, 8.523], [9.928, 2.061, 5.81], [6.499, 7.599, 10.012], [9.319, 8.834, 16.616], [4.35, 5.27, 8.839], [6.373, 3.944, 7.229], [2.44, 8.622, 10.397], [0.784, 9.171, 7.597], [3.167, 4.187, 8.719], [1.625, 5.808, 11.821], [0.497, 4.671, 11.967], [6.188, 0.344, 5.7], [8.029, 0.079, 7.545], [1.421, 7.861, 8.283], [0.114, 3.277, 11.174], [2.064, 2.247, 7.471], [4.922, 0.519, 8.052], [6.57, 1.665, 13.579], [10.311, 8.581, 6.46], [8.949, 4.845, 6.211], [3.718, 6.763, 8.918], [1.224, 7.084, 12.75], [10.031, 9.685, 12.412], [8.596, 4.409, 9.097], [4.774, 0.886, 9.609], [1.906, 10.106, 6.914], [2.13, 1.106, 6.338], [7.52, 0.994, 10.914], [5.07, 1.144, 6.552], [5.334, 5.141, 7.57], [3.677, 9.031, 11.328], [8.264, 7.838, 12.836], [6.149, 1.495, 10.189], [8.184, 5.817, 9.728], [7.746, 10.481, 5.94], [3.649, 1.097, 5.754], [9.071, 6.394, 5.706], [5.126, 5.282, 10.264], [6.296, 5.958, 12.329], [9.815, 1.931, 7.439], [0.899, 1.515, 5.339], [5.789, 0.251, 13.713], [9.45, 4.824, 7.768], [9.256, 0.728, 8.378], [8.181, 7.773, 7.866], [7.981, 8.925, 5.5], [7.383, 1.878, 14.981], [7.573, 1.847, 12.311], [8.751, 1.072, 5.222], [2.184, 0.448, 15.937], [9.076, 8.208, 10.33], [1.182, 2.928, 9.978], [5.474, 3.89, 19.953], [7.013, 9.266, 23.247], [7.83, 6.186, 13.851], [8.763, 6.682, 22.148], [5.261, 1.43, 22.145], [4.61, 9.363, 16.907], [5.261, 6.679, 22.149], [0.685, 3.957, 18.264], [7.242, 4.643, 19.614], [5.259, 2.686, 13.467], [6.367, 2.226, 16.784], [3.239, 2.79, 18.733], [1.76, 10.561, 23.616], [8.941, 1.377, 20.029], [0.016, 5.273, 21.669], [10.324, 0.642, 17.977], [0.012, 9.268, 23.248], [1.761, 6.68, 22.152], [0.008, 10.522, 21.664], [1.623, 1.01, 20.049], [0.695, 0.118, 15.284], [3.51, 10.517, 21.661], [0.012, 4.016, 23.25], [7.013, 2.543, 21.858], [1.759, 2.866, 23.673], [7.466, 2.807, 18.38], [3.488, 0.838, 19.207], [5.106, 3.65, 16.634], [1.848, 6.152, 20.028], [8.763, 8.117, 23.675], [6.985, 5.725, 18.032], [5.261, 10.558, 23.618], [7.273, 0.48, 19.461], [0.013, 7.799, 21.857], [7.624, 0.406, 17.438], [2.966, 9.756, 12.599], [8.76, 10.559, 23.622], [3.158, 7.534, 19.001], [8.763, 1.431, 22.147], [3.512, 9.266, 23.246], [0.005, 5.539, 19.406], [1.762, 8.12, 23.676], [8.566, 9.363, 19.49], [8.979, 6.583, 15.47], [7.014, 10.516, 21.662], [3.511, 7.792, 21.86], [4.739, 6.587, 19.913], [8.706, 6.479, 19.991], [1.465, 8.689, 19.388], [9.302, 0.343, 16.336], [0.011, 2.55, 21.855], [0.14, 10.044, 19.672], [4.217, 9.339, 18.896], [7.013, 7.793, 21.858], [8.759, 5.308, 23.619], [3.702, 4.516, 19.741], [5.028, 0.863, 17.281], [9.168, 4.02, 19.748], [5.262, 2.866, 23.672], [3.508, 5.265, 21.666], [9.69, 2.625, 18.378], [5.387, 1.114, 20.015], [7.009, 5.267, 21.664], [3.511, 2.543, 21.858], [5.26, 5.308, 23.622], [3.51, 4.015, 23.249], [8.763, 2.867, 23.675], [1.759, 1.432, 22.144], [9.505, 2.389, 16.355], [5.262, 8.118, 23.672], [7.012, 4.014, 23.247], [1.762, 5.309, 23.628], [3.286, 9.928, 15.224], [1.078, 9.064, 13.548], [4.501, 7.669, 11.64], [8.62, 4.477, 13.583], [6.191, 5.819, 14.881], [6.185, 8.218, 16.973], [9.99, 3.184, 14.283], [3.508, 7.7, 17.026], [2.743, 3.69, 16.714], [2.432, 0.27, 17.494], [7.986, 7.68, 18.176], [10.203, 6.74, 17.743], [4.859, 4.792, 13.561], [5.185, 6.009, 16.765], [3.341, 5.414, 18.018], [3.626, 5.22, 15.278], [3.853, 0.903, 13.671], [0.906, 7.714, 15.392], [1.012, 4.259, 15.284], [1.864, 5.947, 14.581]]}, "notes_on_the_results": {"known_limit": "Where our DFT code holds a lanthanide's 4f shell in the core, it uses pslibrary's PAW files with an added f projector. That projector was set by agreement with VASP, so a repeat in VASP isn't wholly independent. "}, "run_times": ["melt and quench of 2 cells with the learned potential PET-MAD, 64 runs (164 atoms): 2,231 to 6,120 s each on 4 vCPUs (AMD EPYC, Intel Xeon).", "r²SCAN relaxation in our DFT code, 128 runs (164 atoms): 119 to 1,340 s each on 16 vCPUs (AMD EPYC, Intel Xeon).", "HSE06 single point in our DFT code, 4 runs (164 atoms): 562 to 1,025 s each on 16 vCPUs (AMD EPYC, Intel Xeon)."]}